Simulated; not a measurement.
{"formula": "LaCr3Ti4O12", "space_group": "Im-3", "property": "magnetocrystalline anisotropy and orbital moments", "method": {"name": "r²SCAN with spin–orbit coupling, by second variation with a local stand-in for r²SCAN's exchange–correlation kernel in the spins' response", "program": "dft", "known_error": "On 20 ferromagnetic metals in our tests, given their measured structures and orders, it had the measured easy direction for 15 and the anisotropy constant within a factor of two for 10, but another order can reverse its sign."}, "notes": ["These values belong to the calculated collinear order, which may well not be the real one, and another order would have others.", "The finest k-mesh has 216 points, with 123 empty bands and a smearing of 0.1 eV.", "By its cubic symmetry the crystal has no anisotropy of second order.", "The remaining notes are on the crystal's structure and ground state.", "r²SCAN+U can choose the wrong magnetic order, or give one to a crystal that really has none."], "caution": "The crystal's structure or ground state is in some doubt; see the notes after the results.", "values": {"anisotropy_constant_MJ_per_m3": null}, "structure": {"cell": {"a": 7.544}, "sites": [["La", "2a", 0, 0, 0], ["Cr", "6b", 0, 0.5, 0.5], ["Ti", "8c", 0.25, 0.25, 0.25], ["O", "24g", 0, 0.1822, 0.2989]], "relaxed_in": "r²SCAN+U (U = 1 eV on Cr and 1.4 eV on Ti)", "starting_structure": "a calculated one from the Open Quantum Materials Database"}, "ground_state": {"method": "r²SCAN+U", "program": "dft", "energy_above_hull_meV_per_atom": 29, "magnetic_order": "ferromagnetic", "kind_of_order_is_decided_in_this_method": false}, "notes_on_the_results": {"notes": ["None of the figures below is given as a value, since it is an oxide or a halide that comes out as a metal, which is often false and then spoils the anisotropy.", "Spin–orbit coupling is added to the collinear state by second variation. In r²SCAN the spin moments within atomic spheres are Cr 3.06, Ti −0.11 μB. This calculation leaves out the U, so its moments and gap differ from the ground state's. The net spin moment gives μ₀M = 0.61 T.", "Orbital moments within atomic spheres, in second variation, with the spins along a, and positive where parallel to the atom's spin: Cr −0.020; Ti −0.005 μB.", "The remaining notes are on the crystal's structure and ground state.", "The lowest calculated mixture of competing phases rests on the fitted energy of Cr, with which that metal's compounds are usually off by 0.1 eV for each of its atoms, and seldom by over 0.3. Alloys and other metal-rich compounds of Cr are left out in r²SCAN+U, and one of them might lower the mixture.", "The magnetic order is undecided, since the lowest states are too close to rank with confidence.", "The crystal comes out as a metal with its U, which suits insulators: a U favours moments, and an order of charges or orbitals that would open a gap can be missed."]}, "run_times": {"this_property": ["r²SCAN single point with force-theorem magnetic anisotropy (20 atoms, 6×6×6 k-mesh, spin-polarised): 76 s on 16 vCPUs (AMD EPYC)."]}}